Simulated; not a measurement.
{"formula": "Ge2ON2", "space_group": "Imm2", "property": "effective masses", "method": {"name": "r²SCAN without spin–orbit coupling or phonons, as the bare bands' conductivity masses, averaged over each edge's carriers at 300 K", "program": "The DFT code and BoltzTraP2 26.3.1", "known_error": "In our tests against HSE06 with spin–orbit coupling, r²SCAN's mean masses were 8% off for the electrons of 12 semiconductors and 13% off for the holes of nine, which were mostly too light."}, "notes": ["A carrier's mass is the harmonic mean over directions.", "The distance to the next band is the least at one k-point, among the states within 0.1 eV of the edge.", "Coordinates of k are in the reciprocal axes of the conventional cell.", "The remaining notes are on the crystal's structure and ground state.", "The gap in r²SCAN is typically 20 to 30% too narrow, by our tests."], "caution": "The crystal's structure or ground state is in some doubt; see the notes after the results.", "structure": {"cell": {"a": 3.067, "b": 9.223, "c": 4.873}, "sites": [["Ge", "4d", 0, 0.1756, 0], ["O", "2a", 0, 0, 0.1405], ["N", "4d", 0, 0.2948, 0.3039]], "relaxed_in": "r²SCAN", "starting_structure": "a calculated one from the Alexandria database"}, "values": {"electron_mass_mₑ": 0.34, "electron_masses_by_direction_mₑ": {"along a": 0.28, "along c": 0.38, "along b": 0.38}, "electron_density_of_states_mass_mₑ": 0.34, "effective_density_of_conduction_states_at_300_K_per_cm3": 4.9e+18, "conduction_bottom_at": "Γ", "distance_to_the_next_conduction_band_eV": 1.54, "hole_mass_mₑ": 1.6, "hole_masses_by_direction_mₑ": {"along c": 0.93, "along a": 2.3, "along b": 2.7}, "hole_density_of_states_mass_mₑ": 1.6, "effective_density_of_valence_states_at_300_K_per_cm3": 5.3e+19, "valence_top_at": "zone-boundary point k = (0, 1, 0)", "distance_to_the_next_valence_band_eV": 0.7}, "ground_state": {"method": "r²SCAN", "program": "dft", "energy_above_hull_meV_per_atom": 31, "magnetic_order": "none"}, "notes_on_the_results": {"notes": ["The remaining notes are on the crystal's structure and ground state.", "Another structure of this formula, a measured one (COD 1001224) in space group Cmc2_1, lies 26 meV per atom below the crystal."]}, "run_times": {"this_property": ["r²SCAN single point with band energies, 5 runs (5 atoms, 128 k-points): from 8 s (bands at 130 k-points) to 14 s (bands at 294 k-points) on 4 vCPUs (AMD EPYC), summing to 53 s.", "BoltzTraP2, band interpolation and Boltzmann transport (5 atoms, 2 bands, 531 irreducible k-points): 15 s on 4 vCPUs (AMD EPYC).", "Together these used 4.5 vCPU-minutes."]}}